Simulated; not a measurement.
{"formula": "Mg5Zn3", "space_group": "I4/mcm", "property": "relaxed structure and formation energy", "method": {"name": "r²SCAN", "program": "dft", "known_error": "On alloys and other crystals with few anions or none in our tests, it missed measured formation enthalpies by 0.05 eV per atom and volumes by 1.5% on average. Its competing phases and elements may have used any of our builds. Put on one zero, their energies agreed within 0.13 meV per atom in nine of ten, but about one magnetic run in fifty ended in another state."}, "notes": ["A learned potential took the relaxation's first steps, and DFT finished it. No distortion of lower symmetry was looked for, except any that an order of spins or orbitals brings, so the crystal may be unstable against one.", "The hull is built from a list of measured and predicted phases of these elements, in the same method. Most of those were relaxed by a learned potential and then loosely by DFT, which in a few left the potential's cell as it was.", "The states at the Fermi level are averaged over about 0.1 eV.", "A label such as Mg1 counts that element's sites, in the structure's order.", "The formation energy is relative to hcp Mg and hcp Zn."], "values": {"formation_energy_eV_per_atom": -0.048, "energy_above_hull_meV_per_atom": 45, "cohesive_energy_eV_per_atom": 1.67, "band_gap_eV": 0.0, "states_at_fermi_level_per_eV_per_atom": 0.38, "unenhanced_sommerfeld_coefficient_mJ_per_K2_per_mol_of_atoms": 0.89, "density_g_per_cm3": 3.42, "volume_Å3_per_atom": 19.3, "magnetic_order": "none", "dimensions_of_bonding": 3, "is_polar": false, "nearest_neighbours_Å": {"Zn–Zn": 2.5, "Mg–Zn": 2.75}, "neighbours": {"Mg1": "6 Zn (4 at 2.75 and 2 at 3.18 Å) and 8 Mg at 3.23 Å", "Mg2": "5 Zn (1 at 2.80, 2 at 2.82 and 2 at 2.89 Å) and 6 Mg at 3.01 to 3.43 Å", "Zn1": "10 Mg (8 at 2.89 and 2 at 3.18 Å)", "Zn2": "1 Zn at 2.50 Å and 8 Mg (2 at 2.75, 2 at 2.80 and 4 at 2.82 Å)"}, "lowest_mixture_of_other_formulas": [{"formula": "MgZn2", "space_group": "P6_3/mmc", "share_of_atoms": 0.562, "formation_energy_eV_per_atom": -0.165, "structure_is_from": "the Materials Project"}, {"formula": "Mg", "share_of_atoms": 0.438}], "energy_above_that_mixture_meV_per_atom": 45}, "structure": {"cell": {"a": 6.966, "c": 12.727}, "sites": [["Mg", "4c", 0, 0, 0], ["Mg", "16l", 0.1664, 0.6664, 0.1509], ["Zn", "4a", 0, 0, 0.25], ["Zn", "8h", 0.3731, 0.8731, 0]], "relaxed_in": "r²SCAN", "before_relaxation": {"source": "a guess, made by putting other elements into another crystal's structure, and relaxing or resizing it with learned potentials", "space_group": "I4/mcm", "cell": {"a": 6.871, "c": 13.051}, "sites": [["Mg", "4c", 0, 0, 0], ["Mg", "16l", 0.1685, 0.6685, 0.1507], ["Zn", "4a", 0, 0, 0.25], ["Zn", "8h", 0.3743, 0.8743, 0]]}}, "notes_on_the_results": {"notes": ["Another structure of this formula, one built by analogy with a form of Mg₅Hg₃, in space group P6_3/mcm, lies 13 meV per atom below the crystal. That structure has a formation energy of −0.061 eV per atom and 19.2 Å³ per atom, and is listed with 16 atoms in its primitive cell. On its own mesh of k-points, that structure's gap is zero in r²SCAN.", "The relaxed crystal is itself among the listed phases, one built by analogy with a form of Ca₅Zn₃.", "No lower state came from starting with parallel spins."]}, "run_times": {"relaxation_and_ground_state": ["The learned potential PET-MAD, first guess at the structure, which DFT may not use (16 atoms): 16 s on 4 vCPUs (AMD EPYC).", "r²SCAN single point, 5 runs (16 atoms): from 11 s (5×5×5 k-mesh, light settings) to 30 s (288 k-points) on 4 vCPUs (Intel Xeon), summing to 2.0 min.", "r²SCAN relaxation, 2 runs (16 atoms): 10 s (147 k-points, 4 steps) and 19 s (288 k-points, 5 steps) on 16 vCPUs (Intel Xeon).", "r²SCAN single point with band energies (16 atoms, 147 k-points, bands at 90 k-points): 15 s on 16 vCPUs (Intel Xeon).", "Together these used 21 vCPU-minutes."]}}